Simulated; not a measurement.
{"formula": "Cs3P7", "space_group": "P4_1", "property": "band gap", "method": {"name": "HSE06, without phonons or spin–orbit coupling, but for the values that name the coupling", "program": "dft", "known_error": "In our tests on 150 semiconductors to which it gave 1 to 4 eV, HSE06 missed the measured gap by 0.3 eV on average, and was up to about 1 eV too narrow in ionic ones."}, "notes": ["HSE06's band edges were sought on its k-mesh, at points where the ground state's bands lie at or near their edges, and where its own levels pointed to a narrower gap. So a place that symmetry doesn't fix is usually taken from those bands, and is only rough.", "Coordinates of k are in the reciprocal axes of the conventional cell."], "structure": {"cell": {"a": 9.015, "c": 16.658}, "sites": [["Cs", "4a", 0.0225, 0.1627, 0.006], ["Cs", "4a", 0.2579, 0.3832, 0.5], ["Cs", "4a", 0.2674, 0.5827, 0.9116], ["P", "4a", 0.0019, 0.3427, 0.7966], ["P", "4a", 0.0093, 0.7128, 0.1615], ["P", "4a", 0.0284, 0.3544, 0.1915], ["P", "4a", 0.0974, 0.4434, 0.3072], ["P", "4a", 0.1108, 0.5236, 0.1085], ["P", "4a", 0.2064, 0.3743, 0.7179], ["P", "4a", 0.2104, 0.6039, 0.6889]], "relaxed_in": "r²SCAN+rVV10", "starting_structure": "a calculated one from the Materials Project"}, "values": {"band_gap_eV": 3.08, "gap_type": "indirect", "valence_top_at": "near k = (0.33, 0.4, 0)", "conduction_bottom_at": "X", "least_direct_gap_eV": 3.13, "least_direct_gap_at": "X", "band_gap_with_spin_orbit_eV": 3.07}, "ground_state": {"method": "r²SCAN+rVV10", "program": "dft", "energy_above_hull_meV_per_atom": 0, "band_gap_eV": 2.56, "magnetic_order": "none"}, "notes_on_the_results": {"notes": ["At their nearest, the two edges' k-points lie 0.24 Å⁻¹ apart.", "The gap with spin–orbit coupling is HSE06's, less the 0.01 eV that the coupling takes from the gap in r²SCAN on this structure."]}, "run_times": {"this_property": ["HSE06 single point with band energies (40 atoms, 4 k-points, bands at 4 k-points): 51 s on 32 vCPUs (AMD EPYC).", "r²SCAN single point (40 atoms, 8 k-points): 27 s on 4 vCPUs (AMD EPYC).", "r²SCAN single point (40 atoms, 36 k-points): 18 s on 16 vCPUs (AMD EPYC).", "r²SCAN single point with band energies, 3 runs (40 atoms, 8 k-points): from 25 s (bands at 18 k-points) to 70 s (bands at 46 k-points) on 16 vCPUs (AMD EPYC), summing to 2.6 min.", "r²SCAN+SOC single point with band energies (40 atoms, 8 k-points, with a search for the band edges over many further k-points): 5.9 min on 16 vCPUs (AMD EPYC).", "Together these used 2.8 vCPU-hours.", "Of these, the runs added for a study of the band edges with spin–orbit coupling (methods run: r²SCAN, r²SCAN+SOC) used 2.4 vCPU-hours.", "A calculation may also rest on runs that weren't added for it."]}}